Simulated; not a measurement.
{"formula": "Sr2LaInSe5", "space_group": "Cmc2_1", "property": "band gap under pressure", "method": {"name": "r²SCAN+rVV10, from cells of slightly less and more volume with the shape and atoms relaxed, at 0 K", "program": "dft", "known_error": "In our tests of r²SCAN on nine mostly stiff crystals without moments, the gap's dE/d ln V was on average 1.0 eV from the measured one and its dE/dP 7 meV per GPa, though a soft crystal's error per GPa can be many times that."}, "notes": ["The remaining notes are on the crystal's structure and ground state.", "The gap in r²SCAN+rVV10 is typically 20 to 30% too narrow, by our tests."], "caution": "Some of these results are doubtful; see the notes after them.", "values": {"gap_slope_with_pressure_meV_per_GPa": 4.3, "gap_slope_with_log_volume_eV": -0.17, "least_direct_gap_slope_with_log_volume_eV": -0.17, "hydrostatic_bulk_modulus_GPa": 38.9}, "structure": {"cell": {"a": 4.26, "b": 18.636, "c": 12.938}, "sites": [["Sr", "4a", 0, 0.1127, 0], ["Sr", "4a", 0, 0.1277, 0.3663], ["La", "4a", 0, 0.2123, 0.664], ["In", "4a", 0, 0.4541, 0.2388], ["Se", "4a", 0, 0.0463, 0.6223], ["Se", "4a", 0, 0.2888, 0.0062], ["Se", "4a", 0, 0.3193, 0.3234], ["Se", "4a", 0, 0.3677, 0.6802], ["Se", "4a", 0, 0.4933, 0.9181]], "relaxed_in": "r²SCAN+rVV10", "starting_structure": "a calculated one from the Alexandria database"}, "ground_state": {"method": "r²SCAN+rVV10", "program": "dft", "energy_above_hull_meV_per_atom": 39, "band_gap_eV": 1.71, "magnetic_order": "none"}, "notes_on_the_results": {"notes": ["With 2% less and more volume (steps of 0.02 in ln V), and the shape and atoms relaxed, the pressure changes by +0.81 and −0.75 GPa, which is a bulk modulus of 38.9 GPa. Each 1% of volume changes a by 0.17%, b by 0.63% and c by 0.20%.", "The r²SCAN+rVV10 gap changes by +1 meV when squeezed and by −6 meV when stretched, so dE/d ln V is −0.17 eV and dE/dP is 4.3 meV per GPa. The two sides differ, so that slope is rough.", "The gap stays direct, so the least direct gap has nearly the same slope.", "A slope of under 1 eV in the volume is within the method's error, so even its sign is unsure."]}, "run_times": {"this_property": ["r²SCAN+rVV10 relaxation in a fixed cell, 8 runs (18 atoms, 80 k-points): from 28 s (3 steps) to 1.8 min (5 steps) on 16 vCPUs, summing to 8.7 min.", "r²SCAN+rVV10 single point with band energies, 3 runs (18 atoms, 20 k-points, bands at 21 k-points): 9 to 17 s each on 16 vCPUs, summing to 35 s.", "Together these used 2.5 vCPU-hours."]}}